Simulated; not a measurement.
{"formula": "SrGe2B2O8", "space_group": "Pnma", "property": "large polarons", "method": {"name": "r²SCAN, by Fröhlich's model and Feynman's solution of it, from the band masses, the Born charges and the vibrations at Γ", "program": "dft", "known_error": "In our tests on six simple semiconductors and halides, the electrons' coupling lay within 20% of the value that follows from measurements in five (listed by Devreese, arXiv:cond-mat/0004497) and was half of it in CuCl (whose measured phonon we took from memory), and holes, edges of d or f bands and compounds of Pb, Bi or Po weren't tested."}, "notes": ["Masses are in electron masses, at the polar phonons' energy from each band edge, and α is the Fröhlich coupling. The model leaves out short-range forces, which can trap a carrier whatever its α.", "The remaining notes are on the crystal's structure and ground state.", "The gap in r²SCAN is typically 20 to 30% too narrow, by our tests."], "caution": "Some of these results are doubtful; see the notes after them.", "structure": {"cell": {"a": 8.271, "b": 8.116, "c": 9.175}, "sites": [["Sr", "4c", 0.1117, 0.25, 0.0702], ["Ge", "8d", 0.052, 0.0528, 0.6898], ["B", "8d", 0.2408, 0.0859, 0.4183], ["O", "4c", 0.3075, 0.25, 0.4357], ["O", "4c", 0.4697, 0.25, 0.8288], ["O", "8d", 0.108, 0.0862, 0.3145], ["O", "8d", 0.1246, 0.0267, 0.8674], ["O", "8d", 0.1951, 0.0038, 0.558]], "relaxed_in": "r²SCAN", "starting_structure": "a measured one from the Crystallography Open Database"}, "values": {"electron_frohlich_coupling": 2.32, "electron_polaron_binding_meV": 162, "electron_polaron_mass_m_e": 0.83, "hole_frohlich_coupling": 12.4, "hole_polaron_binding_meV": null, "hole_polaron_mass_m_e": null, "mean_longitudinal_polar_phonon_meV": 68}, "ground_state": {"method": "r²SCAN", "program": "dft", "energy_above_hull_meV_per_atom": 6, "magnetic_order": "none"}, "notes_on_the_results": {"notes": ["ε∞ is 2.90 and ε₀ is 7.46, and 1/ε∞ − 1/ε₀, as a mean over directions, is 0.211. The longitudinal polar modes that screen most lie between 20 and 140 meV. One mean stands for them only roughly.", "Electrons, at Γ: the conductivity mass is 0.53, and α uses ⟨√m⟩² = 0.53. Summed over the polar modes, α is 2.32, and with a mean phonon of 68 meV the length √(ħ/2mω) is 10.4 Å. The polaron is bound by 162 meV, and its mass is 0.83.", "Holes, at Γ: the conductivity mass is 12, and α uses ⟨√m⟩² = 15. Summed over the polar modes, α is 12.37, and with a mean phonon of 68 meV the length √(ħ/2mω) is 1.9 Å. The polaron is bound by 1290 meV, and its mass is 5800. By direction and band, the masses run from about 7.5 to 27 or more, so one mass stands for them only roughly. The polaron's binding and mass count as no value, since so strongly coupled a carrier may well trap itself and hop, which a large polaron's model doesn't describe."]}, "run_times": {"this_property": ["r²SCAN DFPT Γ-point phonons, permittivity and Born charges with their ground state (52 atoms, 3×3×3 k-mesh, further k-points of its own for the field's response): 3.8 min on 16 vCPUs (AMD EPYC).", "r²SCAN single point with band energies (52 atoms, 3×3×3 k-mesh, bands at 56 k-points): 33 s on 16 vCPUs (AMD EPYC).", "Together these used 69 vCPU-minutes."]}}